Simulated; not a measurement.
{"formula": "CuMnO2", "space_group": "C2/m", "property": "electronic permittivity and Born charges", "method": {"name": "HSE06 perturbation theory, with the ions held, on the structure from r²SCAN+U (U = 1.7 eV on Mn), in its magnetic order and averaged over that order's domains", "program": "dft", "known_error": "In our tests of HSE06 on 15 magnetic insulators, beside four in which it gave no value or didn't finish, the electronic permittivity was typically 6% from the measured one, and no crystal's mean error was much over 10%, except in two compounds of Eu, whose values were 20 and 51% too high."}, "notes": ["The indices and the reflectance, at normal incidence, hold well below the gap and above the vibrations, and the polarisability is by Clausius and Mossotti's relation. A single permittivity is a mean over directions, and the single index and the reflectance follow from the mean electronic permittivity. The principal indices are listed lowest first, and the birefringence is their spread.", "Tensors have x along a and y in the plane of a and b, and a Born tensor is that of the atom at its site's listed position, with a row for each direction of the field.", "The structure's stability wasn't tested in HSE06.", "The remaining notes are on the crystal's structure and ground state.", "In our tests on oxides, the gap in r²SCAN with a U missed measured ones by 0.5 eV on average, and was about as often too wide as too narrow.", "r²SCAN+U can choose the wrong magnetic order, or give one to a crystal that really has none."], "caution": "Some of these results are doubtful; see the notes after them.", "values": {"electronic_permittivity": 5.8, "refractive_index": 2.41, "principal_refractive_indices": [2.154, 2.387, 2.659], "birefringence": 0.505, "reflectance_below_the_gap": 0.171, "electronic_polarisability_Å3_per_formula_unit": 6.8, "electronic_permittivity_tensor": [[5.21, 0, -0.53], [0, 7.07, 0], [-0.53, 0, 5.13]], "born_charges_e": [{"site": "Cu", "mean": 0.78, "tensor": [[0.47, 0, 0], [0, 0.51, 0], [0.02, 0, 1.37]]}, {"site": "Mn", "mean": 3.2, "tensor": [[2.9, 0, -0.01], [0, 4.58, 0], [-0.35, 0, 2.12]]}, {"site": "O", "mean": -1.99, "tensor": [[-1.69, 0, 0], [0, -2.55, 0], [0.16, 0, -1.75]]}]}, "structure": {"cell": {"a": 5.617, "b": 2.895, "c": 5.87, "beta": 103.99}, "sites": [["Cu", "2a", 0, 0, 0], ["Mn", "2d", 0, 0.5, 0.5], ["O", "4i", 0.0937, 0, 0.3197]], "relaxed_in": "r²SCAN+U (U = 1.7 eV on Mn)", "starting_structure": "a calculated one from the Materials Project"}, "ground_state": {"method": "r²SCAN+U", "program": "dft", "energy_above_hull_meV_per_atom": 0, "magnetic_order": "antiferromagnetic"}, "notes_on_the_results": {"notes": ["Where the gap without exact exchange is narrow or closed, as it is here, HSE06's electronic permittivity can be far off.", "The remaining notes are on the crystal's structure and ground state.", "In its magnetic order, a distortion strains the crystal by up to 0.3%, which is averaged out in the structure that is given."]}, "run_times": {"this_property": ["HSE06 single point (8 atoms, 84 k-points, spin-polarised): 1.9 min on 16 vCPUs (AMD EPYC).", "HSE06 DFPT permittivity and Born charges with their ground state (8 atoms, 84 k-points, spin-polarised): 17 min on 16 vCPUs (AMD EPYC).", "Together these used 5.0 vCPU-hours."]}}